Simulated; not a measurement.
{"formula": "TiTaMnFe", "space_group": "F-43m", "property": "orbital make-up of the electronic states", "method": {"name": "r²SCAN, with Löwdin's projections of the states", "program": "our DFT code", "known_error": "In our tests on 61 crystals, our DFT code and VASP agreed within 0.05 eV on a centre and 1 point on a share nine times in ten, but another choice of orbitals often changes a share by 10 to 60% of itself, and typically moves a centre by 0.1 eV, or by 0.3 for an early metal's d and 0.7 for a metal's p."}, "notes": ["Our DFT code projects the states on free atoms' orbitals, made orthogonal by Löwdin's method, and our own script averages over energy, so counts and shares are approximate.", "A shell's centre is the mean energy of the middle 80% of its filled states, over all its element's atoms, and its marks are the means around their 10% and 90% points. Its count includes its share of the bonds, so a formally empty shell has one too.", "Energies are from the Fermi level, and states are counted down to −12 eV, or −17 for Ti 3d and Ta 5d. A shell may have gaps between its marks, so its centre is a mean and needn't be a level. Weight in a distant band can pull a mark far out, and the centre too.", "Densities of states are of both spins, and are converged to about 5%, except beside narrow peaks and in dips. Those at the Fermi level are averaged over about 0.1 eV, so beside a steep edge they take in its tail.", "The rest of the states lies in shells that aren't named, such as most elements' outer s, or in no orbital, as between the atoms. Most metals' empty p shells aren't projected on, so their neighbours' counts and shares take in part of that weight.", "These states are calculated without spin–orbit coupling, which would split Ta 5d.", "The remaining notes are on the crystal's structure and ground state.", "r²SCAN puts the magnetic metals Cr, Fe and Co too low in energy beside many of their compounds, so one that has been made can seem unstable, most of all where that element is among its competing phases."], "structure": {"cell": {"a": 5.989}, "sites": [["Ti", "4a", 0, 0, 0], ["Ta", "4b", 0.5, 0.5, 0.5], ["Mn", "4c", 0.25, 0.25, 0.25], ["Fe", "4d", 0.75, 0.75, 0.75]], "relaxed_in": "r²SCAN", "starting_structure": "a calculated one from the Alexandria database"}, "values": {"filled_shells": {"Ti 3d": {"electrons_per_atom": 2.9, "centre_eV": -2.43, "lower_mark_eV": -4.3, "upper_mark_eV": -1.1}, "Ta 5d": {"electrons_per_atom": 4.1, "centre_eV": -2.94, "lower_mark_eV": -4.4, "upper_mark_eV": -1.4}, "Mn 3d": {"electrons_per_atom": 6.0, "centre_eV": -1.84, "lower_mark_eV": -3.6, "upper_mark_eV": -0.9}, "Fe 3d": {"electrons_per_atom": 6.9, "centre_eV": -2.25, "lower_mark_eV": -3.7, "upper_mark_eV": -1.1}}, "states_at_the_fermi_level_per_eV_per_atom": 0.23, "mean_states_per_eV_per_atom_in_ranges_from_the_fermi_level": {"−1.5 to 0 eV": 0.98, "−0.3 to 0 eV": 0.14, "0 to 0.3 eV": 0.27, "0 to 1.5 eV": 1.21}, "shares_at_the_fermi_level_percent": {"Mn 3d": 22, "Ti 3d": 22, "Ta 5d": 15, "Fe 3d": 14, "the rest": 27}, "states_at_the_fermi_level_per_eV_per_atom_of_its_element": {"Ti 3d": 0.2, "Ta 5d": 0.14, "Mn 3d": 0.21, "Fe 3d": 0.13}}, "ground_state": {"method": "r²SCAN", "program": "our DFT code", "energy_above_hull_meV_per_atom": 21, "magnetic_order": "none"}, "notes_on_the_results": {"notes": ["Within 1.5 eV of the Fermi level the density of states, per eV and atom and averaged over about 0.1 eV, is highest (2.41) at −1.35 eV. It stays above half of that from −2.73 to −1.02 eV, which reaches beyond those 1.5 eV. Within 1.5 eV of the Fermi level it is lowest (0.13) at −0.15 eV."]}, "run_times": {"this_property": ["Our DFT code, r²SCAN single point with density of states (4 atoms, 10×10×10 k-mesh, 19×19×19 k-mesh for the density of states): 18 s on 4 vCPUs (AMD EPYC)."]}}